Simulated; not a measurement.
{"formula": "MgGeSb2", "space_group": "I-42d", "property": "point defect", "of": {"defect": "O on Sb's site"}, "method": {"name": "r²SCAN+rVV10 supercell at one k-point, searched from several starting structures in PBEsol, corrected for its size, and set against HSE06's band edges", "program": "VASP 6.6.1, with our DFT code for the band edges and the permittivity, and pydefect 0.10.1 for the correction"}, "notes": ["Charges from +1 to −1 were calculated, in a supercell of 48 atoms whose images lie 11.8 Å apart. There, at one mean-value k-point, away from Γ, VASP relaxed nine defect structures with PBEsol, and then, with r²SCAN+rVV10, the best at each charge that the defect held. A relaxation stops, often at its first step in the second functional, once it is predicted to gain under 4 meV more in the first or 8 meV in the second, and that gain is counted. One that runs out of steps may have up to 50 meV left. The size correction (after Kumagai and Oba) uses a static permittivity of 14.1 to 14.9 by axis.", "The remaining notes are on the crystal's structure and ground state.", "Without spin–orbit coupling, a narrow gap in r²SCAN+rVV10 of a compound of Sb, Te, Hg or Tl can be too wide as well as too narrow.", "With spin–orbit coupling a gap in r²SCAN+rVV10 is usually too narrow, so it needn't be nearer the real one than the gap without."], "caution": "Some of these results are doubtful; see the notes after them.", "structure": {"cell": {"a": 6.41, "c": 12.089}, "sites": [["Mg", "4a", 0, 0, 0], ["Ge", "4b", 0, 0, 0.5], ["Sb", "8d", 0.2717, 0.25, 0.125]], "relaxed_in": "r²SCAN+rVV10", "starting_structure": "a calculated one from the Alexandria database"}, "values": {"host_band_gap_eV": 1.0, "stable_charges": [1, 0, -1], "transition_levels": [{"charges": "+1/0", "above_valence_band_eV": 0.13, "below_conduction_band_eV": 0.86}, {"charges": "0/-1", "above_valence_band_eV": 0.22, "below_conduction_band_eV": 0.77}], "formation_energy_with_fermi_level_at_valence_band_top_eV": {"+1": 2.83, "0": 2.97, "-1": 3.19}, "formation_energy_with_fermi_level_in_mid_gap_eV": 2.69, "growth_for_these_energies": {"favours_the_defect": "most", "chemical_potentials_from_elements_at_0_K_eV": {"O": -5.23, "Sb": 0.0}, "in_equilibrium_with": ["the phases into which the crystal would decompose, in its place", "elemental Sb", "solid Mg₃Sb₂ from the Materials Project", "solid MgO from the Materials Project"]}, "unpaired_electrons": {"+1": 0, "0": 1, "-1": 0}, "capture_of_a_carrier": {"charge_before": 0, "captures": "electron", "zero_phonon_line_eV": 0.77, "relaxation_energy_eV": 0.3, "mean_phonon_energy_meV": 19, "huang_rhys_factor": 15.4, "classical_barrier_to_nonradiative_capture_eV": 0.19, "emission_peak_if_radiative_eV": 0.47, "emission_width_at_300_K_eV": 0.3}}, "ground_state": {"method": "r²SCAN+rVV10", "program": "our DFT code", "energy_above_hull_meV_per_atom": 94, "magnetic_order": "none"}, "notes_on_the_results": {"notes": ["Aligned by the mean electrostatic potential, HSE06's valence-band top lies 0.16 eV below r²SCAN+rVV10's, and its conduction-band bottom 0.11 eV above r²SCAN+rVV10's, whose gap is 0.73 eV with the supercell's settings. These values leave out spin–orbit coupling, which narrows the ground state's gap by 0.16 eV. Unless it is said below, a deep level stays put while those edges move, so its depth changes by that edge's shift.", "At a charge of +1, it has 1 Ge at 1.89 Å and 2 Mg at 1.99 Å, where Sb had 2 Ge at 2.64 Å and 2 Mg at 2.81 Å (of which 1 Ge is now 4.09 Å away), and lies 0.8 Å off the site, and 2 Mg atoms have moved 0.8 Å towards the defect's site. At a charge of 0, with one unpaired electron and 35% of the atoms' spin on one Ge, it has 1 Ge at 1.88 Å and 2 Mg at 1.98 Å, where Sb had 2 Ge at 2.64 Å and 2 Mg at 2.81 Å (of which 1 Ge is now 3.53 Å away), and lies 0.9 Å off the site, and 2 Mg atoms have moved 0.8 to 0.9 Å towards the defect's site. At a charge of −1, it has 1 Ge at 1.87 Å and 2 Mg at 1.98 Å, where Sb had 2 Ge at 2.64 Å and 2 Mg at 2.81 Å (of which 1 Ge is now 3.36 Å away), and lies 1.0 Å off the site, and 2 Mg atoms have moved 0.8 to 1.0 Å towards the defect's site.", "These energies put the crystal 94 meV per atom above its competing phases of other formulas, so it is taken as level with them, which narrows the chemical potentials' range or fixes them.", "At a charge of 0 the defect can capture an electron from the conduction-band bottom, which frees 0.77 eV. The atoms then move, by 4.5 amu^½ Å in mass-weighted distance, and give 0.30 eV to phonons, so the emission peaks at 0.47 eV. Of that relaxation, 0.03 eV is the correction for the cell's size, mostly for the ions' polarisation beyond it. The motion and its forces are only those within the cell. By the forces that set off that motion, the phonons' mean energy is 19 meV, and so the Huang–Rhys factor is 15. That makes the band 0.18 eV wide at half its height in the cold, and 0.30 eV at 300 K. The two states' parabolas cross 0.19 eV up, which is the classical barrier to capture without light. Any error in HSE06's gap passes into these energies. Stiff modes rule the phonons' mean energy, so the Huang–Rhys factor is a lower bound. In our tests in GaN, this method's emission peaks were 0.15 to 0.9 eV too low.", "O₂ is taken as no richer than at 1000 K and 1 bar, and all else is at 0 K. No growth is in equilibrium with so unstable a crystal. Its own atoms' chemical potentials are on average 0.09 eV higher than those that are used, and one element's may be many times that, which would shift the formation energies, but not the levels.", "The level (+1/0) lies inside r²SCAN's own valence band, and would leave the gap if it moved with that edge to HSE06's. The charge 0 is stable by only 0.04 eV, which is within this method's error, so it may not be stable at all. Only the nearest neighbours are listed, so longer bonds may be left out."], "on_the_method": {"known_error": "Twenty donors' levels were 0.15 eV from measured ones on average, but the seven deeper than 0.1 eV were 0.4 off and the worst 1.4; formation energies were 0.5 eV off for Schottky and Frenkel pairs, nearly all in halides, and a like calculation of neutral oxygen vacancies was 0.8 eV off."}}, "run_times": {"this_property": ["Our DFT code, r²SCAN single point, 2 runs (8 atoms): 8 s (36 k-points) and 11 s (147 k-points) on 4 vCPUs (AMD EPYC).", "Our DFT code, r²SCAN single point with band energies, 2 runs (8 atoms, 5×5×5 k-mesh): 9 s (bands at 7 k-points) and 21 s (bands at 61 k-points) on 4 vCPUs (AMD EPYC).", "Our DFT code, HSE06 single point with band energies (8 atoms, 75 k-points, bands at 3 k-points): 64 s on 16 vCPUs (AMD EPYC).", "Our DFT code, r²SCAN single point with band energies (8 atoms, 75 k-points, bands at 4 k-points): 7 s on 4 vCPUs (AMD EPYC).", "Our DFT code, r²SCAN DFPT Γ-point phonons, permittivity and Born charges with their ground state (8 atoms, 147 k-points, further k-points of its own for the field's response): 59 s on 16 vCPUs (AMD EPYC).", "pydefect, finite-size charge corrections, 10 runs: 2 to 3 s each on 4 vCPUs (AMD EPYC), summing to 25 s.", "Its runs, timed or not, include those on the perfect crystal, and any on an element, but not those behind its hull of competing phases."]}}